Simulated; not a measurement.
{"material": "amorphous La₅₉Si₄₁ oxide", "family": "amorphous high-κ oxides", "design": {"base": "La", "second": "Si", "second_percent": 41, "third": null, "third_percent": 0, "fourth": null, "fourth_percent": 0, "nitrogen": 0}, "nominal_atomic_percent": {"La": 21.81, "O": 63.03, "Si": 15.16}, "method": "One cell of this glass, which learned potentials quenched from the melt and DFT then relaxed. One cell's values scatter about the glass's. Springs kept the hot anions from pairing. So fast a quench leaves more disorder than a real glass has, and the composition may really crystallise or unmix. VASP then calculated the cells in r²SCAN+rVV10 at one k-point, without spin. A cell counts as relaxed if no force is over 0.15 eV/Å. A learned potential proposes how the ions follow a strain or a field, and directions in which it slides are pinned. That can leave one cell's modulus a fifth too high. The moduli are Voigt's averages, an upper bound. Neighbours are counted within 1.32 times the cation's usual distance to its three nearest anions, and their means are over the cations. The mean bond length averages each kind of bond's median. The formation energy is from the elements' crystals and molecules, whose runs had their own cutoff and k-meshes, with no correction. The electrons' responses are plain r²SCAN's. The spectrum is of independent electrons on a finer mesh, with the empty bands raised by HSE06's shift. Tauc's line is fitted where α is 30,000 to 200,000 per cm, and no gap is given where it ends well below the cells' lowest transitions. The index is at 633 nm, from ε∞ in a finite field, with that spectrum's dispersion.", "check_against_measurements": {"summary": "Against measurements on dense films and bulk glasses of oxides and oxynitrides, this method's mean error, and its root-mean-square error in a change, were: density 1% low and 5% (45 cases); Young's modulus 18% low and 21% (29 cases); index 1% high and 3% (34 cases); dielectric constant κ 3% low and 37% (76 cases); Tauc gap 13% low and 23% (31 cases, and 1 with no value). Over amorphous materials of all sorts, they were 1% high and 2% for 50 bond lengths, and 1% high and 13% for 53 coordination numbers. No formation energy or thermal conductivity was compared.", "properties": {"density": {"bar": "met", "least_change_taken_as_resolved": "12%"}, "Young's modulus": {"bar": "missed, with an error in a change of 21% (23% among films), against a bar of 11% and 64% for predicting no change", "least_change_taken_as_resolved": "26%"}, "refractive index": {"bar": "missed, with an error in a change of 4.1% among films, against a bar of 3.5% and 19% for predicting no change", "least_change_taken_as_resolved": "7%"}, "dielectric constant κ": {"bar": "missed, with an error in a change of 37% (45% among films), against a bar of 15% and 90% for predicting no change", "least_change_taken_as_resolved": "57%"}, "Tauc gap": {"bar": "missed, with an error in a change of 23%, against a bar of 9% and 39% for predicting no change", "least_change_taken_as_resolved": "26%"}, "mean bond length": {"bar": "missed, with an error in a change of 2.7% among films, against a bar of 2% and 22% for predicting no change", "least_change_taken_as_resolved": "4%"}, "mean coordination number": {"bar": "missed, with an error in a change of 13% (15% among films), against a bar of 10% and 69% for predicting no change", "least_change_taken_as_resolved": "17%"}}}, "atoms_in_the_cell": {"La": 22, "O": 63, "Si": 15}, "density_g_per_cm3": 4.991, "youngs_modulus_gpa": 71.563, "mean_coordination": 5.865, "mean_bond_length_angstrom": 2.271, "formation_energy_ev_per_atom": -3.495, "static_dielectric_constant": 16.117, "refractive_index": 1.858, "tauc_gap_ev": 6.006, "bulk_modulus_gpa": 74.376, "shear_modulus_gpa": 26.71, "electronic_dielectric_constant": 3.378, "hse06_gap_between_levels_at_gamma_ev": 5.536, "failures": [], "structure_from_the_learned_potential": {"cubic_cell_side_angstrom": 11.457, "positions_angstrom": {"La": [[8.145, 2.983, 3.268], [7.706, 9.647, 9.507], [6.387, 6.895, 11.405], [9.533, 6.661, 1.684], [2.448, 10.393, 4.646], [0.218, 0.863, 1.847], [3.666, 9.852, 8.552], [2.304, 6.601, 2.578], [3.547, 9.97, 1.166], [0.367, 9.404, 10.233], [11.217, 5.188, 4.835], [8.444, 8.018, 5.236], [1.792, 1.348, 9.83], [9.014, 5.36, 8.585], [2.044, 5.342, 9.06], [2.713, 2.742, 4.15], [7.673, 9.94, 1.901], [9.434, 1.189, 10.139], [6.479, 11.349, 5.345], [4.195, 3.715, 0.297], [5.501, 4.493, 6.43], [10.841, 11.065, 7.154]], "O": [[10.933, 8.487, 0.866], [2.008, 6.195, 4.832], [11.426, 11.018, 4.814], [2.015, 1.007, 3.087], [1.176, 10.435, 8.336], [9.629, 3.52, 9.962], [4.493, 2.343, 6.124], [7.669, 0.076, 11.264], [3.852, 4.814, 2.851], [9.773, 1.13, 3.426], [9.798, 10.413, 9.224], [0.74, 3.327, 5.901], [7.356, 8.981, 7.168], [2.51, 10.719, 10.761], [2.337, 0.985, 5.827], [0.034, 1.779, 8.134], [9.752, 3.256, 6.71], [1.231, 2.641, 0.638], [4.436, 11.08, 6.397], [6.134, 4.237, 4.176], [11.402, 7.634, 3.232], [5.71, 8.53, 1.83], [0.91, 4.246, 2.788], [9.397, 4.996, 3.454], [8.489, 5.346, 11.333], [3.679, 8.559, 3.378], [2.627, 7.869, 0.656], [6.817, 0.881, 3.048], [10.552, 8.774, 6.522], [6.245, 9.164, 4.334], [4.151, 6.051, 10.714], [7.272, 7.128, 9.063], [8.755, 10.53, 4.883], [3.452, 0.967, 8.31], [4.556, 2.28, 2.293], [7.631, 2.12, 5.523], [1.282, 9.862, 2.349], [5.036, 8.065, 7.999], [8.538, 1.142, 7.817], [10.85, 4.648, 0.617], [6.836, 6.48, 6.561], [2.377, 7.745, 9.544], [5.797, 2.138, 10.902], [5.426, 0.071, 1.005], [2.947, 3.447, 9.844], [10.604, 7.35, 8.892], [5.677, 11.046, 9.777], [0.043, 4.439, 8.213], [8.378, 8.014, 2.964], [6.127, 5.12, 1.613], [4.516, 11.302, 3.454], [7.986, 8.527, 0.126], [3.378, 5.817, 7.015], [9.046, 2.762, 0.951], [7.397, 3.688, 7.651], [11.326, 0.308, 11.087], [10.196, 10.145, 2.703], [9.898, 6.347, 6.546], [1.941, 5.177, 0.566], [2.784, 8.484, 6.167], [4.648, 8.608, 10.733], [5.479, 6.684, 3.749], [0.967, 6.824, 7.063]], "Si": [[11.379, 8.997, 2.33], [9.427, 4.015, 0.024], [11.335, 3.14, 7.271], [10.922, 7.435, 7.312], [5.286, 0.88, 2.481], [5.423, 5.185, 3.069], [3.438, 7.525, 10.746], [6.103, 0.58, 10.974], [0.88, 4.127, 1.145], [6.507, 7.634, 7.66], [3.673, 1.061, 6.739], [5.279, 8.269, 3.391], [8.283, 2.487, 6.958], [10.014, 11.122, 4.069], [2.429, 6.926, 6.236]]}}, "structure_relaxed_by_dft": {"cubic_cell_side_angstrom": 11.427, "positions_angstrom": {"La": [[8.079, 2.989, 3.241], [7.669, 9.625, 9.483], [6.393, 6.876, 11.397], [9.495, 6.633, 1.679], [2.452, 10.356, 4.646], [0.219, 0.858, 1.849], [3.654, 9.825, 8.531], [2.286, 6.593, 2.567], [3.556, 9.926, 1.169], [0.341, 9.35, 10.21], [11.19, 5.194, 4.821], [8.424, 7.99, 5.226], [1.782, 1.33, 9.812], [8.959, 5.349, 8.541], [1.997, 5.332, 9.072], [2.711, 2.756, 4.145], [7.643, 9.93, 1.909], [9.422, 1.182, 10.1], [6.479, 11.327, 5.353], [4.204, 3.723, 0.284], [5.466, 4.493, 6.459], [10.81, 11.034, 7.14]], "O": [[10.94, 8.418, 0.888], [2.056, 6.123, 4.821], [11.407, 11.003, 4.807], [2.021, 1.036, 3.055], [1.18, 10.41, 8.326], [9.564, 3.506, 9.908], [4.491, 2.341, 6.099], [7.654, 0.11, 11.223], [3.85, 4.828, 2.779], [9.738, 1.14, 3.405], [9.778, 10.355, 9.198], [0.743, 3.337, 5.892], [7.319, 8.981, 7.146], [2.509, 10.705, 10.762], [2.331, 0.983, 5.814], [0.027, 1.785, 8.131], [9.711, 3.254, 6.7], [1.177, 2.635, 0.593], [4.436, 11.049, 6.398], [6.064, 4.196, 4.197], [11.353, 7.592, 3.279], [5.702, 8.493, 1.826], [0.906, 4.236, 2.762], [9.363, 4.995, 3.451], [8.444, 5.352, 11.276], [3.67, 8.529, 3.384], [2.684, 7.82, 0.655], [6.798, 0.861, 3.036], [10.54, 8.759, 6.515], [6.252, 9.161, 4.313], [4.19, 6.025, 10.652], [7.232, 7.125, 9.054], [8.744, 10.508, 4.892], [3.444, 0.982, 8.298], [4.558, 2.294, 2.278], [7.611, 2.105, 5.498], [1.307, 9.792, 2.383], [4.992, 8.032, 7.94], [8.51, 1.11, 7.788], [10.793, 4.649, 0.596], [6.858, 6.45, 6.566], [2.372, 7.728, 9.523], [5.776, 2.167, 10.864], [5.398, 0.085, 0.974], [2.925, 3.445, 9.824], [10.607, 7.32, 8.883], [5.675, 11.042, 9.714], [0.018, 4.448, 8.205], [8.38, 8.012, 2.968], [6.197, 5.107, 1.649], [4.478, 11.258, 3.416], [7.978, 8.523, 0.132], [3.385, 5.786, 7.033], [8.987, 2.765, 0.943], [7.357, 3.654, 7.66], [11.269, 0.254, 11.087], [10.181, 10.125, 2.693], [9.867, 6.34, 6.523], [1.915, 5.184, 0.518], [2.769, 8.455, 6.14], [4.67, 8.603, 10.672], [5.485, 6.665, 3.772], [0.969, 6.783, 7.021]], "Si": [[11.354, 8.952, 2.358], [9.371, 4.01, 0.002], [11.295, 3.147, 7.258], [10.905, 7.407, 7.295], [5.265, 0.879, 2.466], [5.418, 5.173, 3.073], [3.474, 7.502, 10.696], [6.084, 0.604, 10.924], [0.859, 4.13, 1.114], [6.476, 7.621, 7.637], [3.671, 1.066, 6.724], [5.274, 8.245, 3.396], [8.249, 2.47, 6.942], [9.992, 11.107, 4.061], [2.445, 6.883, 6.224]]}}, "run_times": ["melt and quench on the learned potential PET-MAD-S 1.6 (with VASP's single points, to correct its pressure), 6 runs (100 to 103 atoms): 7,327 to 8,605 s each on 4 vCPUs (AMD EPYC).", "r²SCAN+rVV10 relaxation in VASP, 6 runs (100 to 103 atoms): 438 to 1,189 s each on 16 vCPUs (AMD EPYC, Intel Xeon).", "r²SCAN response to a field in VASP, 4 runs (100 to 103 atoms): 1,656 to 3,093 s each on 16 vCPUs (AMD EPYC, Intel Xeon).", "r²SCAN+rVV10 force constants in VASP, 4 runs (100 to 103 atoms): 832 to 1,421 s each on 16 vCPUs (AMD EPYC, Intel Xeon).", "r²SCAN+rVV10 elastic constants in VASP, 6 runs (100 to 103 atoms): 1,358 to 1,958 s each on 16 vCPUs (AMD EPYC, Intel Xeon).", "HSE06 levels in VASP, 4 runs (100 to 103 atoms): 349 to 474 s each on 16 vCPUs (AMD EPYC).", "r²SCAN optical spectrum in VASP, 4 runs (100 to 103 atoms): 1,130 to 1,817 s each on 16 vCPUs (AMD EPYC)."]}